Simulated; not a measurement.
{"formula": "YMg5Pd2", "space_group": "Immm", "property": "relaxed structure and formation energy", "method": {"name": "r²SCAN", "program": "dft", "known_error": "On alloys and other crystals with few anions or none in our tests, it missed measured formation enthalpies by 0.05 eV per atom and volumes by 1.5% on average. Its competing phases and elements may have used any of our builds. Put on one zero, their energies agreed within 0.13 meV per atom in nine of ten, but about one magnetic run in fifty ended in another state."}, "notes": ["A learned potential took the relaxation's first steps, and DFT finished it. No distortion of lower symmetry was looked for, except any that an order of spins or orbitals brings, so the crystal may be unstable against one.", "The hull is built from a list of measured and predicted phases of these elements, in the same method. Most of those were relaxed by a learned potential and then loosely by DFT, which in a few left the potential's cell as it was.", "In our tests the cohesive energies of 22 transition metals missed by 0.4 eV per atom on average, and a compound carries its elements' errors in proportion.", "The states at the Fermi level are averaged over about 0.1 eV.", "A label such as Mg1 counts that element's sites, in the structure's order.", "The formation energy is relative to hcp Y (ferromagnetic in r²SCAN, unlike the real metal; the moments lower that metal by about 40 meV per Y atom), hcp Mg and fcc Pd (ferromagnetic in r²SCAN, unlike the real metal; the moments lower that metal by about 10 meV per Pd atom).", "Our list of phases has no other structure of this formula, so none was compared."], "values": {"formation_energy_eV_per_atom": -0.428, "energy_above_hull_meV_per_atom": 48, "cohesive_energy_eV_per_atom": 3.04, "band_gap_eV": 0.0, "states_at_fermi_level_per_eV_per_atom": 0.46, "unenhanced_sommerfeld_coefficient_mJ_per_K2_per_mol_of_atoms": 1.09, "density_g_per_cm3": 4.17, "volume_Å3_per_atom": 21.06, "magnetic_order": "none", "dimensions_of_bonding": 3, "is_polar": false, "nearest_neighbours_Å": {"Mg–Pd": 2.69, "Y–Pd": 3.03}, "neighbours": {"Y": "4 Pd at 3.03 Å and 12 Mg (4 at 3.68 and 8 at 3.69 Å)", "Mg1": "2 Pd at 2.70 Å (180° apart) and 8 Mg at 3.02 Å", "Mg2": "3 Pd (1 at 2.69 and 2 at 2.80 Å), 6 Mg at 2.92 to 3.17 Å and 3 Y (1 at 3.68 and 2 at 3.69 Å)", "Pd": "7 Mg (2 at 2.69, 1 at 2.70 and 4 at 2.80 Å) and 2 Y at 3.03 Å"}, "lowest_mixture_of_other_formulas": [{"formula": "Mg26Pd7", "space_group": "Fm-3", "share_of_atoms": 0.589, "formation_energy_eV_per_atom": -0.366, "structure_is_by_analogy": true}, {"formula": "YMgPd", "space_group": "P-62m", "share_of_atoms": 0.268, "formation_energy_eV_per_atom": -0.688, "structure_is_from": "the Materials Project"}, {"formula": "YMg2Pd", "space_group": "Cmcm", "share_of_atoms": 0.143, "formation_energy_eV_per_atom": -0.532, "structure_is_by_analogy": true}], "energy_above_that_mixture_meV_per_atom": 48}, "structure": {"cell": {"a": 4.125, "b": 8.294, "c": 9.848}, "sites": [["Y", "2a", 0, 0, 0], ["Mg", "2d", 0.5, 0, 0.5], ["Mg", "8l", 0, 0.1848, 0.3392], ["Pd", "4j", 0.5, 0, 0.2257]], "relaxed_in": "r²SCAN", "before_relaxation": {"source": "a calculated one from the Alexandria database", "space_group": "Immm", "cell": {"a": 4.066, "b": 8.369, "c": 10.04}, "sites": [["Y", "2a", 0, 0, 0], ["Mg", "2d", 0.5, 0, 0.5], ["Mg", "8l", 0, 0.1868, 0.3418], ["Pd", "4j", 0.5, 0, 0.2265]]}}, "notes_on_the_results": {"notes": ["No lower state came from starting with parallel spins."]}, "run_times": {"relaxation_and_ground_state": ["The learned potential PET-MAD, first guess at the structure, which DFT may not use (8 atoms): 10 s on 4 vCPUs (AMD EPYC).", "r²SCAN single point, 5 runs (8 atoms): from 9 s (288 k-points, light settings) to 17 s (288 k-points, spin-polarised, light settings) on 4 vCPUs (AMD EPYC), summing to 67 s.", "r²SCAN relaxation (8 atoms, 288 k-points, 6 steps): 9 s on 16 vCPUs (AMD EPYC).", "r²SCAN single point with band energies (8 atoms, 288 k-points, bands at 210 k-points): 10 s on 16 vCPUs (AMD EPYC).", "Together these used 10 vCPU-minutes."]}}